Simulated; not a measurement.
{"formula": "HfZr2Sb2", "space_group": "P4/mbm", "property": "relaxed structure and formation energy", "method": {"name": "r²SCAN", "program": "dft", "known_error": "On compounds other than oxides and halides in our tests, it missed measured formation enthalpies by 0.06 eV per atom and volumes by 1.6% on average. Its competing phases and elements may have used any of our builds. Put on one zero, their energies agreed within 0.13 meV per atom in nine of ten, but about one magnetic run in fifty ended in another state."}, "notes": ["A learned potential took the relaxation's first steps, and DFT finished it. No distortion of lower symmetry was looked for, except any that an order of spins or orbitals brings, so the crystal may be unstable against one.", "The values with spin–orbit coupling rest on a further run, with no atom moved. All the others leave it out.", "The hull is built from a list of measured and predicted phases of these elements, in the same method. Most of those were relaxed by a learned potential and then loosely by DFT, which in a few left the potential's cell as it was.", "In our tests the cohesive energies of 22 transition metals missed by 0.4 eV per atom on average, and a compound carries its elements' errors in proportion.", "The states at the Fermi level are averaged over about 0.1 eV.", "The formation energy is relative to hcp Hf, ω-Zr (lower in r²SCAN than its usual form) and rhombohedral Sb.", "Our list of phases has no other structure of this formula, so none was compared."], "structure": {"cell": {"a": 7.682, "c": 3.81}, "sites": [["Hf", "2a", 0, 0, 0], ["Zr", "4h", 0.1533, 0.6533, 0.5], ["Sb", "4g", 0.3539, 0.8539, 0]], "relaxed_in": "r²SCAN", "before_relaxation": {"source": "a calculated one from the Alexandria database", "space_group": "P4/mbm", "cell": {"a": 7.709, "c": 3.813}, "sites": [["Hf", "2a", 0, 0, 0], ["Zr", "4h", 0.154, 0.654, 0.5], ["Sb", "4g", 0.3545, 0.8545, 0]]}}, "values": {"formation_energy_eV_per_atom": -0.677, "energy_above_hull_meV_per_atom": 69, "cohesive_energy_eV_per_atom": 5.24, "band_gap_eV": 0.0, "states_at_fermi_level_per_eV_per_atom": 0.44, "unenhanced_sommerfeld_coefficient_mJ_per_K2_per_mol_of_atoms": 1.04, "density_g_per_cm3": 8.93, "volume_Å3_per_atom": 22.48, "magnetic_order": "none", "formation_energy_with_spin_orbit_eV_per_atom": -0.679, "band_gap_with_spin_orbit_eV": 0.0, "states_at_fermi_level_with_spin_orbit_per_eV_per_atom": 0.43, "dimensions_of_bonding": 3, "is_polar": false, "nearest_neighbours_Å": {"Zr–Sb": 2.89, "Hf–Sb": 2.94}, "neighbours": {"Hf": "4 Sb at 2.94 Å, 8 Zr at 3.48 Å and 2 Hf at 3.81 Å", "Zr": "6 Sb (2 at 2.89 and 4 at 2.99 Å), 1 Zr at 3.33 Å and 4 Hf at 3.48 Å", "Sb": "6 Zr (2 at 2.89 and 4 at 2.99 Å), 2 Hf at 2.94 Å and 1 Sb at 3.17 Å"}, "lowest_mixture_of_other_formulas": [{"formula": "Zr10Sb7", "space_group": "P-31m", "share_of_atoms": 0.581, "formation_energy_eV_per_atom": -0.831, "structure_is_from": "our own calculations"}, {"formula": "Hf9Zr3Sb7", "space_group": "P-6", "share_of_atoms": 0.371, "formation_energy_eV_per_atom": -0.631, "structure_is_from": "our own calculations"}, {"formula": "HfSb", "space_group": "Cmcm", "share_of_atoms": 0.049, "formation_energy_eV_per_atom": -0.624, "structure_is_from": "the Materials Project"}], "energy_above_that_mixture_meV_per_atom": 69}, "notes_on_the_results": {"notes": ["No lower state came from starting with parallel or opposed spins."]}, "run_times": {"relaxation_and_ground_state": ["The learned potential PET-MAD, first guess at the structure, which DFT may not use (10 atoms): 14 s on 4 vCPUs (AMD EPYC).", "r²SCAN single point, 8 runs (10 atoms): from 11 s (160 k-points, light settings) to 21 s (400 k-points) on 4 vCPUs (AMD EPYC), summing to 2.2 min.", "r²SCAN single point, 3 runs (20 atoms, spin-polarised, light settings): from 13 s (96 k-points) to 18 s (80 k-points) on 16 vCPUs (AMD EPYC), summing to 49 s.", "r²SCAN relaxation (10 atoms, 160 k-points, 5 steps): 27 s on 4 vCPUs (AMD EPYC).", "r²SCAN single point with band energies (10 atoms, 192 k-points, bands at 119 k-points): 10 s on 16 vCPUs (AMD EPYC).", "r²SCAN single point with density of states (10 atoms, 108 k-points, 864-point k-mesh for the density of states): 25 s on 4 vCPUs (AMD EPYC).", "r²SCAN+SOC single point with density of states (10 atoms, 108 k-points, 864-point k-mesh for the density of states): 28 s on 16 vCPUs (AMD EPYC).", "Together these used 37 vCPU-minutes."]}}